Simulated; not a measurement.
{"formula": "CaTe2O5", "space_group": "P2_1/c", "property": "the electronic and static permittivities, Born charges and optical vibrations at Γ", "method": {"name": "the dielectric response, starting from the crystal as relaxed in PBE0", "program": "our DFT code", "run_in": "PBE0", "by_quantity": ["birefringence: PBE0, of the electrons alone, at long wavelengths; in size", "refractive index: PBE0, of the electrons alone, at long wavelengths"], "in_general": "Perturbation theory gives the electronic permittivity and, except in most magnets, the Born charges. Where it can't take the ground state's functional, another stands in. Harmonic vibrations give the ions' part. Against measurements, r²SCAN's electronic permittivity was typically 5% off (HSE06's 2%), at worst 31% high or 66% low, and the top frequency 3%. Across 120 crystals, r²SCAN's static permittivity was typically 4% off below 20, and 21% above. Our DFT code gives the electrons' response and force constants. A repeat uses VASP. Our own scripts take slopes where runs give only forces or Berry phases, impose symmetry and sum rules, find the modes, and apply Gonze and Lee's formulas.", "caveats": ["Our DFT code calculated the response to a field and the vibrations at Γ by perturbation theory in PBE0, for the relaxed crystal. The force constants come from a coarser k-mesh than usual, and are corrected by the change that r²SCAN shows between the two. The field's k-mesh was a little too coarse. So the response is corrected by two thirds of the change that r²SCAN shows from that mesh to a converged one, since HSE06's electronic permittivity changed by about that share in our tests.", "Those differ slightly, which adds to the error of any difference between the runs, and can by itself fail a check."]}, "structure": {"cell": {"a": 9.552, "b": 5.805, "c": 11.062, "beta": 114.27}, "sites": [["Ca", "4e", 0.0267, 0.1972, 0.141], ["Te", "4e", 0.2569, 0.6803, 0.2173], ["Te", "4e", 0.3499, 0.1377, 0.4889], ["O", "4e", 0.1182, 0.6422, 0.5841], ["O", "4e", 0.1331, 0.5172, 0.2795], ["O", "4e", 0.2095, 0.5195, 0.8428], ["O", "4e", 0.225, 0.0834, 0.5947], ["O", "4e", 0.4759, 0.6061, 0.0888]], "relaxed_in": "PBE0", "starting_structure": "a measured one from the Crystallography Open Database"}, "values": {"electronic_permittivity": 3.27, "static_permittivity": 12.1, "refractive_index": 1.81, "birefringence": 0.153, "lowest_optical_vibration_at_Γ_in_cm⁻¹": 50, "highest_vibration_at_Γ_without_the_longitudinal_shift_in_cm⁻¹": 817, "highest_vibration_at_Γ_with_the_longitudinal_shift_in_cm⁻¹": 817}, "notes_on_the_results": {"notes": ["Our DFT code calculated the response to a field and the vibrations at Γ by perturbation theory in PBE0, for the relaxed crystal. The force constants come from a coarser k-mesh than usual, and are corrected by the change that r²SCAN shows between the two. The field's k-mesh was a little too coarse. So the response is corrected by two thirds of the change that r²SCAN shows from that mesh to a converged one, since HSE06's electronic permittivity changed by about that share in our tests. Uncorrected, its mean is 3.27.", "Electronic permittivity ε∞, with the ions held: 3.05 along b, and from 3.16 to 3.61 in the plane of a and c, with a mean of 3.27. Well below the gap and above the vibrations, the mean gives a refractive index of 1.810, and the birefringence is 0.153.", "Born charges in e, as means over directions, with their range over an element's sites: Ca +2.61, Te +3.49 to +3.52, O −2.24 to −1.73.", "Static permittivity, with the ions free and the cell held: 9.33 along b, and from 8.04 to 18.9 in the plane of a and c, with a mean of 12.1. Of the 8.81 that the ions add to the mean, 1.68 comes from the vibration at 57 cm⁻¹ (kinetic energy 68% Te, 20% O and 12% Ca), 0.82 from that at 247 cm⁻¹ (68% Ca, 16% Te and 15% O) and 0.71 from that at 330 cm⁻¹ (77% O, 12% Ca and 10% Te). The polar vibrations' mean frequency, weighted by what each adds and taken over inverse squares, is 100 cm⁻¹.", "Optical vibrations at Γ, without the longitudinal shift, run from 50 to 817 cm⁻¹, and number 93. The lowest one's kinetic energy is 69% Te, 19% O and 12% Ca, and the highest one's 92% O. With the field that a long polar wave brings, the highest frequency in any direction is 817 cm⁻¹."]}, "run_times": {"this_calculation": ["Our DFT code, PBE0 DFPT Γ-point phonons with their ground state (32 atoms, 9 k-points): 54 min on 32 vCPUs (AMD EPYC).", "Our DFT code, r²SCAN DFPT Γ-point phonons with their ground state, 2 runs (32 atoms): 46 s (9 k-points) and 1.8 min (16 k-points) on 16 vCPUs.", "Our DFT code, PBE0 single point (32 atoms, 9 k-points): 41 s on 16 vCPUs (Intel Xeon).", "Our DFT code, PBE0 DFPT permittivity and Born charges with their ground state (32 atoms, 9 k-points): 9.2 min on 32 vCPUs (Intel Xeon).", "Our DFT code, r²SCAN DFPT permittivity and Born charges with their ground state (32 atoms, 9 k-points): 2.2 min on 16 vCPUs (Intel Xeon).", "Our DFT code, r²SCAN DFPT permittivity and Born charges with their ground state (32 atoms, 16 k-points, 16-point k-mesh for the density and further k-points of its own for the field's response): 24 s on 16 vCPUs (Intel Xeon).", "Together these used 35 vCPU-hours."]}}